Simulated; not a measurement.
{"formula": "Pd3Sb2Se2", "space_group": "C2/m", "property": "electric field gradients and quadrupole couplings", "method": {"name": "r²SCAN", "program": "dft", "known_error": "In our tests on 74 crystals, 83 quadrupole couplings of various elements lay typically 10% from the measured ones, and within 25% four times in five, though small ones can be far off."}, "notes": ["The gradients are for atoms at rest. Vzz is the tensor's principal value of largest size. A coupling is the size of eQVzz/h, for the isotope's tabulated quadrupole moment Q (Stone, IAEA, INDC(NDS)-0833, 2021). A site's number counts its element's sites in the structure's order.", "Spin–orbit coupling is left out, which can move the gradients at and beside Sb. In our tests it moved some heavy elements' by next to nothing, and Bi's in Bi₂Se₃ by over half."], "caution": "Some of these results are doubtful; see the notes after them.", "structure": {"cell": {"a": 11.72, "b": 8.373, "c": 8.308, "beta": 133.28}, "sites": [["Pd", "4e", 0.25, 0.25, 0], ["Pd", "4g", 0, 0.2005, 0], ["Pd", "4i", 0.464, 0, 0.6746], ["Sb", "4i", 0.2517, 0, 0.23], ["Sb", "4i", 0.3179, 0, 0.8407], ["Se", "8j", 0.0324, 0.2044, 0.3274]], "relaxed_in": "r²SCAN", "starting_structure": "a guess, made by putting other elements into another crystal's structure, and relaxing or resizing it with learned potentials"}, "values": {"sites": {"Pd1": {"Vzz_1e21_V_per_m2": null}, "Pd2": {"Vzz_1e21_V_per_m2": null}, "Pd3": {"Vzz_1e21_V_per_m2": null}, "Sb1": {"Vzz_1e21_V_per_m2": -9.66, "asymmetry": 0.57, "Vzz_axis": "at 17° to its shortest bond (to Pd)", "isotope": "121Sb", "quadrupole_coupling_size_MHz": 127, "highest_NQR_line_MHz": 36.1}, "Sb2": {"Vzz_1e21_V_per_m2": 5.28, "asymmetry": 0.38, "Vzz_axis": "towards a neighbouring Sb", "isotope": "121Sb", "quadrupole_coupling_size_MHz": 69.4, "highest_NQR_line_MHz": 20.3}, "Se": {"Vzz_1e21_V_per_m2": 3.35, "asymmetry": 0.73}}}, "ground_state": {"method": "r²SCAN", "program": "dft", "energy_above_hull_meV_per_atom": 80, "magnetic_order": "none"}, "notes_on_the_results": {"notes": ["In 10²¹ V/m², Vzz comes out as −4.51 (asymmetry 0.65) at Pd1, −5.29 (asymmetry 0.59) at Pd2 and −5.66 (asymmetry 0.35) at Pd3. That isn't given as a value, since it's what is left of large parts that cancel, on which our codes have disagreed.", "At Sb2, a coarser mesh of k-points changes the gradient by 7%.", "By Löwdin's projections, Sb1's p orbital along the axis of Vzz holds 1.07 electrons, and the two across it 1.00 each on average; Sb2's p orbital along the axis of Vzz holds 0.97 electrons, and the two across it 1.05 each on average. These counts move charge from anions to cations, so they compare only between sites with like neighbours, and to about 0.03 electron. In our tests an imbalance of under 0.2 electron followed the gradient poorly.", "At Se, a coarser mesh of k-points may change the gradient by up to a quarter, or by 0.04 × 10²¹ V/m² where it is small."]}, "run_times": {"this_property": ["r²SCAN single point with electric field gradients, 2 runs (14 atoms): 10 s (288 k-points) and 38 s (9×9×9 k-mesh) on 16 vCPUs.", "r²SCAN single point (14 atoms, 288 k-points): 31 s on 16 vCPUs (Intel Xeon).", "Together these used 21 vCPU-minutes."]}}